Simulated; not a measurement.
{"material": "Hf0.25Zr0.75O2 with Sc on 12.5% of the cation sites and compensating vacancies on 3.12% of the O sites, stress-free", "wanted": "its permittivity, stiffness and piezoelectric constants", "series": ["Fluorite oxides with 4 Sc on cation sites and 2 anion vacancies, in a cell of 32 formula units, stress-free: the host changes", "Hf0.25Zr0.75O2 with 4 X on cation sites and 2 anion vacancies, in a cell of 32 formula units, stress-free: the element X changes", "Hf0.25Zr0.75O2 with 2n Sc on cation sites and n anion vacancies, in a cell of 32 formula units, stress-free: the number n changes"], "method": "Plane-wave PAW DFT in our DFT code, at 0 K, in a neutral periodic cell of 32 formula units, Zr21Hf7Sc4O62, with a smooth cutoff centred at 570 eV (510 in HSE06). Structures were searched with the learned potential PET-MAD, and relaxed on the forces of r²SCAN+rVV10. The cations are in one fixed quasi-random arrangement. Vacancies and guest anions are on the lowest sites that a search of each stress-free phase found. The search for the tetragonal phase leans against forms in which Hf and Zr lose their eighth bond, so such a form can lie lower. The cell's edges are relaxed and its angles held, but for the monoclinic one. Values in r²SCAN, PBEsol, LDA and HSE06 are each relaxed again in that functional, on its own lattice. Gaps are between the last filled and the first empty level on four k-points that include Γ, after a search for lower electronic states. Optical permittivities and Born charges are by perturbation theory, on k-points that our DFT code refines. The ions' harmonic response, the stiffness and the Berry phases are by finite differences on the k-point (¼, ¼, ¼), and in HSE06 on those four points.", "definitions": "Permittivities are relative and at fixed strain, stiffnesses are at fixed field, and piezoelectric constants are the proper ones. All are those of one domain, with no part from moving walls, hopping defects or a change of phase. Axes 1, 2 and 3 are x, y and z, which lie along or near each cell's a, b and c. In the polar phase a is the long axis, and c points along the polarisation as counted from the fluorite structure. The tetragonal phase has a cell like the fluorite's, and its fourfold axis is that of its largest shift, which is usually a. d33f is along c, with the plane across it clamped. A mean is a third of the trace. The effective polar frequency is that at which one vibration with all the Born charges' strength would give the ions' part of the permittivity. The shifts are means along axis 3, for a field or a strain along it, and linearity is tested only there. Coordinations are Hoppe's effective ones.", "known_errors": ["Mean errors of r²SCAN+rVV10 against measurements at room temperature, with marks that were set beforehand: monoclinic and polar fluorites' static permittivity, 17% on 4 values (mark 25%); bulk yttria-stabilised zirconia's static permittivity, 21% on 4 values (mark 20%) and 44% on 1 change with doping, which misses; doped tetragonal and cubic films' static permittivity, 41% on 6 values (mark 25%), which misses; yttria-stabilised zirconia's optical permittivity, 9% on 1 value (mark 10%).", "For HfO2 and its alloys alone, the sizes were off by these amounts: static permittivity −31 to +145% (8 values).", "For ZrO2 and its alloys alone, the sizes were off by these amounts: static permittivity −11 to +27% (6 values); optical permittivity +9% (1 value).", "Laboratories differ by up to about half on these permittivities. Stiffnesses, piezoelectric constants, strained films and uncompensated vacancies weren't checked against measurements.", "Against denser k-meshes, in one or two doped cells, the semilocal permittivities, stiffnesses and e33 moved by 0.2% at most, and the shears' e by under 2%, but the one k-point splits tetragonal HfO2's two equal principal values by up to 6%.", "In 16 polar cells VASP, along our DFT code's patterns of shifts, differed on average by 2.9% in the ions' part of ε33, 3.7% in e33 and 0.6% in C33.", "In 3 doped hafnias, the standard deviation between two or three quasi-random arrangements was 0 to 2% in the monoclinic phase's mean static permittivity, 1 to 5% in the polar one's, 18 to 39% in the tetragonal one's and 7 to 43% in e33.", "In 5 doped zirconias, the standard deviation between two or three quasi-random arrangements was 0 to 1% in the monoclinic phase's mean static permittivity, 1 to 10% in the polar one's, 2 to 7% in the tetragonal one's and 3 to 32% in e33."], "doubts": ["Some of these results are doubtful; see the notes after them."], "phases": {"polar orthorhombic (Pca2₁)": {"mean_static_permittivity": {"r²SCAN+rVV10": 30.6, "r²SCAN": 28.9, "PBEsol": 31.5, "LDA": 31.7, "HSE06": 27.3}, "static_permittivity_11_22_33": {"r²SCAN+rVV10": [20.9, 26.0, 45.1], "r²SCAN": [21.1, 26.6, 39.0], "PBEsol": [22.2, 27.7, 44.5], "LDA": [22.0, 28.7, 44.4], "HSE06": [20.3, 25.5, 36.1]}, "mean_optical_permittivity": {"r²SCAN+rVV10": 4.87, "r²SCAN": 4.85, "PBEsol": 5.31, "LDA": 5.32, "HSE06": 4.51}, "e33_C_per_m2": {"r²SCAN+rVV10": -0.13, "r²SCAN": -0.43, "PBEsol": -0.27, "LDA": 0.01, "HSE06": -0.37}, "e31_C_per_m2": {"r²SCAN+rVV10": 1.51, "r²SCAN": -0.03, "PBEsol": 1.23, "LDA": 1.68, "HSE06": -0.18}, "e32_C_per_m2": {"r²SCAN+rVV10": -1.65, "r²SCAN": -1.5, "PBEsol": -1.42, "LDA": -1.11, "HSE06": -1.28}, "e15_C_per_m2": {"r²SCAN+rVV10": 0.12, "r²SCAN": 0.01, "PBEsol": 0.09, "LDA": 0.35, "HSE06": -0.02}, "e24_C_per_m2": {"r²SCAN+rVV10": 0.86, "r²SCAN": 0.74, "PBEsol": 0.86, "LDA": 1.1, "HSE06": 0.63}, "d33_pm_per_V": {"r²SCAN+rVV10": 0.5, "r²SCAN": 0.1, "PBEsol": -0.2, "LDA": -0.1, "HSE06": 0.1}, "d31_pm_per_V": {"r²SCAN+rVV10": 10.0, "r²SCAN": 1.9, "PBEsol": 8.2, "LDA": 7.8, "HSE06": 0.9}, "d32_pm_per_V": {"r²SCAN+rVV10": -8.2, "r²SCAN": -4.8, "PBEsol": -6.7, "LDA": -5.6, "HSE06": -3.6}, "d15_pm_per_V": {"r²SCAN+rVV10": 2.6, "r²SCAN": 0.2, "PBEsol": 2.0, "LDA": 6.6, "HSE06": -0.5}, "d24_pm_per_V": {"r²SCAN+rVV10": 15.1, "r²SCAN": 11.3, "PBEsol": 15.5, "LDA": 17.9, "HSE06": 9.2}, "d33f_pm_per_V": {"r²SCAN+rVV10": -0.04, "r²SCAN": -0.98, "PBEsol": -0.45, "LDA": 0.08, "HSE06": -0.83}, "C11_C22_C33_GPa": {"r²SCAN+rVV10": [309, 391, 402], "r²SCAN": [313, 383, 397], "PBEsol": [303, 374, 386], "LDA": [344, 417, 423], "HSE06": [310, 393, 405]}, "C23_C13_C12_GPa": {"r²SCAN+rVV10": [134, 100, 142], "r²SCAN": [129, 97, 127], "PBEsol": [130, 101, 135], "LDA": [144, 116, 147], "HSE06": [128, 90, 122]}, "C44_C55_C66_GPa": {"r²SCAN+rVV10": [64, 56, 86], "r²SCAN": [67, 52, 86], "PBEsol": [60, 53, 82], "LDA": [64, 54, 87], "HSE06": [70, 50, 87]}, "Hill_bulk_and_shear_moduli_GPa": {"r²SCAN+rVV10": [202, 84], "r²SCAN": [198, 85], "PBEsol": [196, 80], "LDA": [221, 87], "HSE06": [196, 86]}, "gap_eV": {"r²SCAN+rVV10": 4.07, "r²SCAN": 4.09, "PBEsol": 3.62, "LDA": 3.68, "HSE06": 5.27}, "lattice_constants_A": {"r²SCAN+rVV10": [5.226, 5.053, 5.092], "r²SCAN": [5.244, 5.064, 5.105], "PBEsol": [5.215, 5.045, 5.083], "LDA": [5.147, 5.015, 5.04], "HSE06": [5.231, 5.054, 5.094]}, "what_explains_them_in_r²SCAN+rVV10": {"volume_per_cation_site_A3": 33.62, "density_g_per_cm3": 6.694, "by_element": {"Sc": {"coordination": 6.2, "bond_A": 2.136, "bader_charge_e": 2.12, "mean_born_charge_e": 3.95, "shift_against_O_pm_per_MV_per_cm": 2.36, "shift_against_O_pm_per_percent_of_strain": -0.28}, "Zr": {"coordination": 6.6, "bond_A": 2.139, "bader_charge_e": 2.69, "mean_born_charge_e": 5.31, "shift_against_O_pm_per_MV_per_cm": 2.13, "shift_against_O_pm_per_percent_of_strain": -0.27}, "Hf": {"coordination": 6.5, "bond_A": 2.124, "bader_charge_e": 2.72, "mean_born_charge_e": 5.19, "shift_against_O_pm_per_MV_per_cm": 1.68, "shift_against_O_pm_per_percent_of_strain": -0.27}, "O": {"coordination": 3.4, "bond_A": 2.136, "bader_charge_e": -1.35, "mean_born_charge_e": -2.64}}, "largest_shear_stress_that_the_held_shape_leaves_GPa": 0.5, "anions'_mean_polar_shift_A": 0.216, "vacancies'_and_guest_anions'_sites": [{"what": "anion vacancy", "bonded_sites": ["Hf", "Sc", "Zr"], "nearest_dopant_A": 2.0, "nearest_vacancy_A": 5.8}, {"what": "anion vacancy", "bonded_sites": ["Sc", "Zr", "Zr"], "nearest_dopant_A": 2.2, "nearest_vacancy_A": 5.8}], "effective_polar_frequency_per_cm": 260, "ions'_part_of_the_permittivity_33": {"linear": 40.2, "between fields of ±1 MV/cm": 44.0}, "with_the_ions_clamped": {"e33_C_per_m2": 0.51, "C33_GPa": 438}, "ions'_part_of_e33_C_per_m2": {"linear": -0.64, "between strains of ±0.5%": -0.64}}}, "tetragonal (P4₂/nmc)": {"mean_static_permittivity": {"r²SCAN+rVV10": 38.9, "r²SCAN": 43.1, "PBEsol": 41.7, "LDA": 34.9, "HSE06": 39.6}, "static_permittivity's_principal_values": {"r²SCAN+rVV10": [21.4, 43.4, 51.8], "r²SCAN": [21.6, 47.3, 60.4], "PBEsol": [23.0, 45.6, 56.4], "LDA": [23.2, 38.5, 43.2], "HSE06": [21.9, 42.5, 54.4]}, "mean_optical_permittivity": {"r²SCAN+rVV10": 4.96, "r²SCAN": 4.93, "PBEsol": 5.41, "LDA": 5.43, "HSE06": 4.59}, "Hill_bulk_and_shear_moduli_GPa": {"r²SCAN+rVV10": [189, 73]}, "gap_eV": {"r²SCAN+rVV10": 4.52, "r²SCAN": 4.55, "PBEsol": 3.97, "LDA": 3.88, "HSE06": 5.72}, "lattice_constants_A": {"r²SCAN+rVV10": [5.134, 5.069, 5.066], "r²SCAN": [5.158, 5.082, 5.079], "PBEsol": [5.118, 5.059, 5.056], "LDA": [5.058, 5.018, 5.015], "HSE06": [5.137, 5.069, 5.067]}, "share_of_Hf_and_Zr_with_eight_bonds_of_those_that_vacancies_allow": {"r²SCAN+rVV10": 1.0, "r²SCAN": 1.0, "PBEsol": 1.0, "LDA": 1.0, "HSE06": 1.0}, "what_explains_them_in_r²SCAN+rVV10": {"volume_per_cation_site_A3": 32.96, "density_g_per_cm3": 6.828, "by_element": {"Sc": {"coordination": 6.5, "bond_A": 2.156, "bader_charge_e": 2.13, "mean_born_charge_e": 3.95, "shift_against_O_pm_per_MV_per_cm": 1.33}, "Zr": {"coordination": 7.0, "bond_A": 2.163, "bader_charge_e": 2.7, "mean_born_charge_e": 5.4, "shift_against_O_pm_per_MV_per_cm": 1.57}, "Hf": {"coordination": 6.8, "bond_A": 2.142, "bader_charge_e": 2.73, "mean_born_charge_e": 5.28, "shift_against_O_pm_per_MV_per_cm": 1.39}, "O": {"coordination": 3.5, "bond_A": 2.157, "bader_charge_e": -1.36, "mean_born_charge_e": -2.68}}, "largest_shear_stress_that_the_held_shape_leaves_GPa": 0.4, "anions'_mean_tetragonal_shift_along_a_b_c_A": [0.2, 0.01, 0.01], "vacancies'_and_guest_anions'_sites": [{"what": "anion vacancy", "bonded_sites": ["Hf", "Sc", "Sc", "Zr"], "nearest_dopant_A": 2.1, "nearest_vacancy_A": 5.7}, {"what": "anion vacancy", "bonded_sites": ["Hf", "Sc", "Zr", "Zr"], "nearest_dopant_A": 2.1, "nearest_vacancy_A": 5.7}], "effective_polar_frequency_per_cm": 229, "ions'_part_of_the_permittivity_33": {"linear": 38.5, "between fields of ±1 MV/cm": 38.7}}}, "monoclinic (P2₁/c)": {"mean_static_permittivity": {"r²SCAN+rVV10": 18.4, "r²SCAN": 18.8, "PBEsol": 19.3, "LDA": 18.2, "HSE06": 18.1}, "static_permittivity's_principal_values": {"r²SCAN+rVV10": [15.7, 19.3, 20.1], "r²SCAN": [16.1, 19.7, 20.5], "PBEsol": [16.5, 20.2, 21.1], "LDA": [15.6, 19.0, 20.0], "HSE06": [15.8, 18.9, 19.6]}, "mean_optical_permittivity": {"r²SCAN+rVV10": 4.7, "r²SCAN": 4.67, "PBEsol": 5.09, "LDA": 5.1, "HSE06": 4.34}, "Hill_bulk_and_shear_moduli_GPa": {"r²SCAN+rVV10": [182, 89]}, "gap_eV": {"r²SCAN+rVV10": 3.89, "r²SCAN": 3.93, "PBEsol": 3.47, "LDA": 3.44, "HSE06": 5.06}, "lattice_constants_A": {"r²SCAN+rVV10": [5.287, 5.14, 5.191], "r²SCAN": [5.314, 5.159, 5.192], "PBEsol": [5.285, 5.137, 5.179], "LDA": [5.232, 5.093, 5.145], "HSE06": [5.309, 5.158, 5.174]}, "what_explains_them_in_r²SCAN+rVV10": {"angles_deg": [90.0, 90.0, 99.3], "volume_per_cation_site_A3": 34.8, "density_g_per_cm3": 6.467, "by_element": {"Sc": {"coordination": 6.2, "bond_A": 2.123, "bader_charge_e": 2.11, "mean_born_charge_e": 3.9, "shift_against_O_pm_per_MV_per_cm": 0.54}, "Zr": {"coordination": 6.6, "bond_A": 2.135, "bader_charge_e": 2.68, "mean_born_charge_e": 5.21, "shift_against_O_pm_per_MV_per_cm": 0.55}, "Hf": {"coordination": 6.5, "bond_A": 2.117, "bader_charge_e": 2.71, "mean_born_charge_e": 5.13, "shift_against_O_pm_per_MV_per_cm": 0.53}, "O": {"coordination": 3.4, "bond_A": 2.131, "bader_charge_e": -1.35, "mean_born_charge_e": -2.59}}, "largest_shear_stress_that_the_held_shape_leaves_GPa": 1.1, "vacancies'_and_guest_anions'_sites": [{"what": "anion vacancy", "bonded_sites": ["Hf", "Sc", "Zr"], "nearest_dopant_A": 2.0, "nearest_vacancy_A": 3.9}, {"what": "anion vacancy", "bonded_sites": ["Hf", "Sc", "Zr"], "nearest_dopant_A": 2.1, "nearest_vacancy_A": 3.9}], "effective_polar_frequency_per_cm": 350, "ions'_part_of_the_permittivity_33": {"linear": 14.4, "between fields of ±1 MV/cm": 14.4}}}}, "changes": {"from": "Hf0.25Zr0.75O2, stress-free", "the polar phase's mean static permittivity": {"r²SCAN+rVV10": 6.7, "r²SCAN": 4.2, "PBEsol": 6.2, "LDA": 8.1, "HSE06": 3.6, "methods_agree_on_the_sign": "yes"}, "the polar phase's e33, in C/m²": {"r²SCAN+rVV10": 1.46, "r²SCAN": 1.0, "PBEsol": 1.23, "LDA": 1.7, "HSE06": 1.01, "methods_agree_on_the_sign": "yes"}, "the polar phase's d33 with its plane clamped, in pm/V": {"r²SCAN+rVV10": 4.11, "r²SCAN": 2.71, "PBEsol": 3.6, "LDA": 4.53, "HSE06": 2.6, "methods_agree_on_the_sign": "yes"}, "the tetragonal phase's mean static permittivity": {"r²SCAN+rVV10": -14.6, "r²SCAN": -22.1, "PBEsol": -14.9, "LDA": -7.9, "HSE06": -17.3, "methods_agree_on_the_sign": "yes"}, "the monoclinic phase's mean static permittivity": {"r²SCAN+rVV10": -0.7, "r²SCAN": -0.7, "PBEsol": -0.7, "LDA": -0.8, "HSE06": -0.6, "methods_agree_on_the_sign": "yes"}}, "r²SCAN+rVV10_structure_of_the_polar_phase": {"cell_A": [[10.452, 0.0, 0.0], [0.0, 10.107, 0.0], [0.0, 0.0, 10.184]], "fractional_positions": {"Sc": "0.9800 0.9949 0.0007; 0.7721 0.4817 0.7308; 0.4878 0.4897 0.5043; 0.5115 0.2701 0.2701", "Zr": "0.9843 0.9908 0.5052; 0.0117 0.7585 0.7553; 0.9857 0.4988 0.9983; 0.9885 0.4948 0.4956; 0.0161 0.2592 0.7523; 0.0161 0.2547 0.2486; 0.7572 0.9906 0.7512; 0.7652 0.9951 0.2578; 0.7425 0.7636 0.0148; 0.7345 0.7553 0.5012; 0.7630 0.4888 0.2515; 0.7554 0.2619 0.9919; 0.4830 0.9727 0.9750; 0.4864 0.9996 0.4942; 0.5145 0.2611 0.7527; 0.2553 0.9971 0.7461; 0.2346 0.7593 0.4987; 0.2694 0.4902 0.7565; 0.2683 0.4918 0.2531; 0.2353 0.2577 0.0081; 0.2363 0.2610 0.5006", "Hf": "0.0170 0.7631 0.2538; 0.7359 0.2584 0.4990; 0.4896 0.7472 0.7261; 0.5126 0.7553 0.2494; 0.4881 0.4845 0.0075; 0.2715 0.9950 0.2456; 0.2306 0.7577 0.0037", "O": "0.8548 0.8665 0.8796; 0.8798 0.8568 0.6311; 0.8681 0.8561 0.3800; 0.8815 0.8565 0.1312; 0.9025 0.6105 0.8327; 0.8268 0.5923 0.5676; 0.9308 0.5923 0.3187; 0.8137 0.5889 0.0737; 0.8717 0.3629 0.8687; 0.8887 0.3565 0.6197; 0.8653 0.3540 0.3711; 0.8924 0.3628 0.1209; 0.9113 0.1080 0.8341; 0.8181 0.0931 0.5833; 0.9302 0.0939 0.3343; 0.8169 0.1038 0.0938; 0.6084 0.8343 0.8676; 0.6277 0.8884 0.6238; 0.6132 0.8879 0.3724; 0.6314 0.9070 0.1165; 0.5910 0.6390 0.5999; 0.6817 0.6594 0.3233; 0.5759 0.6479 0.0815; 0.6217 0.3918 0.8763; 0.6386 0.3779 0.6287; 0.6205 0.3991 0.3805; 0.6362 0.3612 0.1245; 0.6500 0.1211 0.8793; 0.5754 0.1492 0.5902; 0.6730 0.1521 0.3357; 0.3546 0.8544 0.8670; 0.3794 0.8655 0.6146; 0.3637 0.8582 0.3661; 0.3867 0.8502 0.1149; 0.4412 0.5892 0.8367; 0.3360 0.6134 0.6005; 0.4290 0.5996 0.3333; 0.3203 0.5915 0.0757; 0.3692 0.3534 0.8818; 0.3849 0.3576 0.6321; 0.3659 0.3633 0.3833; 0.3873 0.3559 0.1323; 0.4263 0.0842 0.8124; 0.3173 0.0951 0.5700; 0.4313 0.0956 0.3238; 0.3458 0.0945 0.0696; 0.1083 0.8936 0.8760; 0.1310 0.8910 0.6245; 0.1165 0.8964 0.3763; 0.1393 0.8916 0.1288; 0.1732 0.6514 0.8330; 0.0729 0.6567 0.5790; 0.1772 0.6552 0.3296; 0.0657 0.6621 0.0777; 0.1173 0.3943 0.8764; 0.1388 0.3975 0.6252; 0.1156 0.3899 0.3733; 0.1373 0.3959 0.1253; 0.1791 0.1592 0.8285; 0.0709 0.1554 0.5805; 0.1843 0.1579 0.3203; 0.0763 0.1542 0.0767"}}, "notes_on_the_results": {"doubts": ["In LDA and HSE06 the polar cell lies 25 to 34% of the way from the pure phase to the tetragonal phase, so its piezoelectric constants can be far from an undistorted one's.", "The methods disagree widely on the polar phase's e33, in C/m²: from -0.43 to 0.01."]}, "run_times": ["one phase's search with PET-MAD, and its r²SCAN+rVV10 relaxations in our DFT code, 6 runs (94 atoms): 656 to 5,449 s each on 8 vCPUs (AMD EPYC, Intel Xeon).", "r²SCAN+rVV10 relaxations and responses to fields and strains, for 3 phases, in our DFT code (94 atoms): 3,084 s on 16 vCPUs (AMD EPYC).", "the phases relaxed again in r²SCAN, in our DFT code, with steps from PET-MAD (94 atoms): 309 s on 8 vCPUs (Intel Xeon).", "r²SCAN relaxations and responses to fields and strains, for 3 phases, in our DFT code (94 atoms): 1,883 s on 16 vCPUs (Intel Xeon 6975P-C).", "the phases relaxed again in PBEsol, in our DFT code, with steps from PET-MAD (94 atoms): 150 s on 8 vCPUs (AMD EPYC).", "PBEsol relaxations and responses to fields and strains, for 3 phases, in our DFT code (94 atoms): 1,254 s on 16 vCPUs (AMD EPYC).", "the phases relaxed again in LDA, in our DFT code, with steps from PET-MAD (94 atoms): 209 s on 8 vCPUs (AMD EPYC).", "LDA relaxations and responses to fields and strains, for 3 phases, in our DFT code (94 atoms): 1,657 s on 16 vCPUs (Intel Xeon).", "HSE06 relaxations and responses to fields and strains, for 3 phases, in our DFT code (94 atoms): 424 s on one H100."]}